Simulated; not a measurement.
{"formula": "Ag3Sc3TiS8", "space_group": "R-3m", "property": "Seebeck coefficient against doping and temperature", "of": {"carriers": "electrons"}, "method": {"name": "Boltzmann equation at a constant relaxation time, on HSE06's bands with spin–orbit coupling, as our own script fitted them to its levels and r²SCAN's", "program": "The DFT code and BoltzTraP2 26.3.1", "known_error": "In our tests on 16 doped crystals with gaps under 1 eV in r²SCAN, it missed 66 measured coefficients by 20 μV/K in the median, and nine in ten by under 70."}, "notes": ["BoltzTraP2 interpolated the bands from 207 k-points that symmetry leaves distinct, and misses further points near the edges by about 2 meV.", "Each mass is that of one parabolic band with as many electrons and the same conductivity or Seebeck coefficient.", "The values without an axis are for grains of all orientations side by side.", "While one sign of carrier conducts, the coefficient depends on how the relaxation time changes with energy, and not on its length. The second set of values has scattering in proportion to the density of states, which in doped crystals missed measurements by more, nearly always falling short, and sometimes had the wrong sign.", "Doping only moves the Fermi level in the static crystal's bands, which is crude at 10²¹ per cm³. Phonon drag and polarons are left out, and whether the crystal can be so doped or so heated isn't calculated.", "The remaining notes are on the crystal's structure and ground state.", "r²SCAN puts Cu's and Ag's filled d levels too high, so such a compound's gap is typically 0.6 to 1.1 eV too narrow, and can close."], "caution": "Some of these results are doubtful; see the notes after them.", "structure": {"cell": {"a": 7.387, "c": 19.266}, "sites": [["Ag", "9d", 0.5, 0, 0.5], ["Sc", "9e", 0.5, 0, 0], ["Ti", "3a", 0, 0, 0], ["S", "6c", 0, 0, 0.258], ["S", "18h", 0.1595, 0.8405, 0.0722]], "relaxed_in": "r²SCAN", "starting_structure": "a calculated one from the Alexandria database"}, "values": {"net_doping_per_cm3": [1e+18, 1e+19, 1e+20, 1e+21], "seebeck_coefficient_microvolt_per_K": {"300 K": [-705, -507, -313, -133], "600 K": [-777, -579, -381, -185], "900 K": [-803, -607, -408, -209]}, "seebeck_coefficient_with_scattering_by_density_of_states_microvolt_per_K": {"300 K": [-585, -389, -209, -96], "600 K": [-722, -524, -330, -154], "900 K": [-764, -577, -380, -189]}, "seebeck_coefficient_by_axis_microvolt_per_K": {"a": {"300 K": [-713, -515, -320, -138], "600 K": [-783, -584, -386, -190], "900 K": [-807, -611, -412, -212]}, "c": {"300 K": [-672, -474, -282, -105], "600 K": [-744, -546, -348, -152], "900 K": [-773, -580, -381, -184]}}, "conductivity_over_relaxation_time_1e18_per_ohm_m_s": {"300 K": [0.017, 0.17, 1.7, 15], "600 K": [0.014, 0.14, 1.4, 13], "900 K": [0.011, 0.11, 1.1, 11]}, "conductivity_over_relaxation_time_by_axis_1e18_per_ohm_m_s": {"a": {"300 K": [0.021, 0.21, 2.1, 19], "600 K": [0.018, 0.18, 1.8, 17], "900 K": [0.015, 0.15, 1.5, 14]}, "c": {"300 K": [0.0097, 0.097, 0.92, 7.0], "600 K": [0.006, 0.06, 0.59, 5.0], "900 K": [0.0043, 0.043, 0.42, 3.7]}}, "undoped_seebeck_coefficient_microvolt_per_K": {"900 K": 593}, "undoped_seebeck_coefficient_with_scattering_by_density_of_states_microvolt_per_K": {"900 K": 864}, "undoped_seebeck_coefficient_by_axis_microvolt_per_K": {"a": {"900 K": 489}, "c": {"900 K": 870}}, "undoped_conductivity_over_relaxation_time_1e18_per_ohm_m_s": {"900 K": 0.00091}, "undoped_conductivity_over_relaxation_time_by_axis_1e18_per_ohm_m_s": {"a": {"900 K": 0.001}, "c": {"900 K": 0.00075}}, "undoped_carriers_of_each_sign_per_cm3": {"900 K": 1.7e+16}, "fermi_level_above_the_conduction_band_bottom_eV": {"300 K": [-0.13, -0.07, -0.01, 0.07], "600 K": [-0.34, -0.22, -0.1, 0.04], "900 K": [-0.56, -0.38, -0.2, -0.01]}, "conductivity_mass_in_electron_masses": {"300 K": [1.7, 1.7, 1.7, 1.8], "600 K": [2.0, 2.0, 2.1, 2.2], "900 K": [2.5, 2.5, 2.5, 2.6]}, "seebeck_mass_in_electron_masses": {"300 K": [5.1, 5.2, 5.3, 5.2], "600 K": [4.5, 4.5, 4.5, 4.2], "900 K": [3.7, 3.7, 3.7, 3.5]}, "highest_power_factor_over_relaxation_time_1e10_W_per_m_K2_s": {"300 K": 28, "600 K": 44, "900 K": 47}, "doping_at_that_power_factor_per_cm3": {"300 K": 7e+20, "600 K": 1e+21, "900 K": 1e+21}, "seebeck_coefficient_at_that_power_factor_microvolt_per_K": {"300 K": -162, "600 K": -185, "900 K": -209}, "gap_of_these_bands_eV": 1.61}, "ground_state": {"method": "r²SCAN", "program": "dft", "energy_above_hull_meV_per_atom": 42, "magnetic_order": "none"}, "notes_on_the_results": {"notes": ["The bands are r²SCAN's, corrected by a fit to HSE06's own levels at 34 k-points. Near the edges the fit misses a point that is left out of it by about 6 meV, on average.", "The bands have a gap of 1.61 eV, against a gap of 0.90 eV in r²SCAN with spin–orbit coupling.", "Within 0.3 eV of their bottom, the conduction bands have minima at Γ (one valley, shared by 2 bands), at the zone-boundary point k = (0, 0, 1.5) (one valley, 0.03 eV higher) and at the zone-boundary point k = (0, 0.5, 1) (3 valleys, 0.04 eV higher). Here k is in the reciprocal axes of the conventional cell. Valleys with a barrier of under 15 meV between them count as one.", "At 900 K and light doping, the undoped crystal's own electrons and holes shrink the second set's values, which then hang on the gap.", "The undoped values hang on the gap, and the coefficient above all on the assumption that electrons and holes have the same relaxation time. At 900 K they hold only for a perfect crystal, since a real one's defects can outnumber so few carriers. At 900 K the coefficient can be tens of μV/K off, since the sums count no state over 18 kT from the Fermi level. At 300 and 600 K the gap is too wide for the sums to give them.", "The highest power factor is sought among the dopings of 10¹⁷ to 10²¹ per cm³ that give the coefficient the carriers' own sign, and leave the Fermi level within 0.5 eV of the gap. At 600 and 900 K it is still rising at one of those limits."]}, "run_times": {"this_property": ["r²SCAN+SOC single point with band energies, 7 runs (15 atoms, 4×4×4 k-mesh): from 13 s (bands at 4 k-points) to 67 s (bands at 71 k-points) on 16 vCPUs (Intel Xeon), summing to 4.7 min.", "Gaussian-process model of a hybrid's correction to the bands, 3 runs: 1 to 2 s each on 4 vCPUs (Intel Xeon), summing to 4 s.", "HSE06+SOC single point with band energies, 3 runs (15 atoms, 16 k-points, light settings): from 2.1 min (bands at 9 k-points) to 3.4 min (bands at 12 k-points) on 32 vCPUs (Intel Xeon), summing to 7.8 min.", "BoltzTraP2, band interpolation and Boltzmann transport (15 atoms, 12 bands, 207 irreducible k-points): 4 s on 4 vCPUs (Intel Xeon).", "BoltzTraP2, band interpolation and search for valleys (15 atoms, 12 bands, 207 irreducible k-points): 2 s on 4 vCPUs (Intel Xeon).", "Together these used 5.4 vCPU-hours."]}}